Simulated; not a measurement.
{"formula": "MnScN2", "space_group": "C2/m", "property": "band gap and magnetic moments under pressure", "method": {"name": "r²SCAN, from cells of slightly less and more volume with the shape and atoms relaxed, at 0 K", "program": "dft", "known_error": "In our tests of r²SCAN on nine mostly stiff crystals without moments, the gap's dE/d ln V was on average 1.0 eV from the measured one and its dE/dP 7 meV per GPa, though a soft crystal's error per GPa can be many times that, and those tests say nothing of a magnet's slopes."}, "notes": ["The remaining notes are on the crystal's structure and ground state.", "r²SCAN can choose the wrong magnetic order, or give one to a crystal that really has none."], "caution": "Some of these results are doubtful; see the notes after them.", "values": {"gap_slope_with_pressure_meV_per_GPa": -29.9, "gap_slope_with_log_volume_eV": 6.01, "least_direct_gap_slope_with_log_volume_eV": 4.22, "log_moment_slope_with_log_volume": 0.47, "hydrostatic_bulk_modulus_GPa": 201}, "structure": {"cell": {"a": 5.249, "b": 3.198, "c": 5.133, "beta": 105.99}, "sites": [["Mn", "2a", 0, 0, 0], ["Sc", "2d", 0, 0.5, 0.5], ["N", "4i", 0.2381, 0, 0.7593]], "relaxed_in": "r²SCAN", "starting_structure": "a calculated one from the Alexandria database"}, "ground_state": {"method": "r²SCAN", "program": "dft", "energy_above_hull_meV_per_atom": 82, "band_gap_eV": 0.31, "magnetic_order": "antiferromagnetic", "kind_of_order_is_decided_in_this_method": false}, "notes_on_the_results": {"notes": ["With 1% less and more volume (steps of 0.01 in ln V), and the shape and atoms relaxed, in the same magnetic order, the pressure changes by +2.05 and −1.97 GPa, which is a bulk modulus of 201 GPa. Each 1% of volume changes a by 0.27%, b by 0.37% and c by 0.30%, and the angles too.", "The r²SCAN gap changes by −61 meV when squeezed and by +59 meV when stretched, so dE/d ln V is 6.01 eV and dE/dP is −29.9 meV per GPa.", "The least direct gap changes by −43 meV when squeezed and by +41 meV when stretched, so its dE/d ln V is 4.22 eV and its dE/dP is −21.0 meV per GPa.", "The integral of the spin density's size, which is 0.97 μB per atom, changes by −0.48% when squeezed and by +0.47% when stretched, so d ln m/d ln V is 0.47.", "In this method a strain lowers the structure's energy, so it is mechanically unstable, and these results are for it with its symmetry kept.", "The remaining notes are on the crystal's structure and ground state.", "The crystal's relaxation began in space group R-3m with 4 atoms in the primitive cell, and didn't keep that symmetry.", "The magnetic order is undecided, since the states that were compared may fill their orbitals differently.", "Against the structure on which the magnetic orders were first compared, the lowest one's relaxation strains the crystal by up to 5.2% and shifts atoms by up to 0.08 Å.", "Without a U, the gap in r²SCAN of a compound with moments on an open d shell can be several times too narrow."]}, "run_times": {"this_property": ["r²SCAN relaxation in a fixed cell, 7 runs (8 atoms, 432 k-points, spin-polarised): from 8 s (1 step) to 14 s (3 steps) on 16 vCPUs, summing to 76 s.", "r²SCAN single point with band energies, 3 runs (8 atoms, 432 k-points, spin-polarised): from 7 s (bands at 103 k-points) to 9 s (bands at 104 k-points) on 16 vCPUs, summing to 25 s.", "Together these used 27 vCPU-minutes."]}}